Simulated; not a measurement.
{"formula": "TaPtTe5", "space_group": "Cmcm", "property": "Bader charges", "method": {"name": "r²SCAN+rVV10, with Bader's analysis of the density", "program": "our DFT code", "known_error": "In our tests on over 100 crystals, our DFT code's and VASP's mean charges of an element differed by 0.01 e in the median, and by about 0.3 e at most, in perchlorates, where our DFT code's match a calculation with all the electrons."}, "notes": ["Sites are numbered by element in the order of the structure's list, and are given only where an element's atoms differ by 0.05 e or more.", "A Bader charge is not an oxidation state: in a salt it's usually smaller, and in an alloy it also counts how the atoms share the space.", "Our own script averages the atoms' charges, and gives any maximum of the density on a bond between two like atoms of a non-metal or metalloid to those atoms.", "Electrons between the atoms, as in an electride, count as an atom's unless the density has a maximum there.", "The values leave out spin–orbit coupling."], "values": {"mean_charges_e": {"Pt": -0.48, "Ta": 1.4, "Te": -0.18}, "charges_of_unlike_sites_e": {"Te1": -0.42, "Te2": -0.29, "Te3": 0.04}, "mean_basin_volumes_Å3": {"Pt": 20.7, "Ta": 14.9, "Te": 32.4}}, "structure": {"cell": {"a": 3.746, "b": 13.607, "c": 15.502}, "sites": [["Pt", "4a", 0, 0, 0], ["Ta", "4c", 0, 0.4898, 0.25], ["Te", "4c", 0, 0.8334, 0.25], ["Te", "8f", 0, 0.0999, 0.1483], ["Te", "8f", 0, 0.3918, 0.0806]], "relaxed_in": "r²SCAN+rVV10", "starting_structure": "a calculated one from the Materials Project"}, "ground_state": {"method": "r²SCAN+rVV10", "program": "our DFT code", "energy_above_hull_meV_per_atom": 0, "magnetic_order": "none"}, "run_times": {"this_property": ["Our DFT code, r²SCAN+rVV10 single point with Bader charges (14 atoms, 324 k-points): 28 s on 16 vCPUs (AMD EPYC)."]}}